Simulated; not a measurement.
{"formula": "BaS", "space_group": "Pm-3m", "property": "Seebeck coefficient against doping and temperature", "of": {"carriers": "electrons"}, "method": {"name": "Boltzmann equation at a constant relaxation time, on HSE06's bands with spin–orbit coupling, as our own script fitted them to its levels and r²SCAN's", "program": "The DFT code and BoltzTraP2 26.3.1", "known_error": "In our only tests with gaps over 1 eV in r²SCAN, on three oxides and TiCoSb, whose gaps reach 2.2 eV, it fell short of all 14 measured coefficients, typically by a third."}, "notes": ["BoltzTraP2 interpolated the bands from 162 k-points that symmetry leaves distinct, and misses further points near the edges by about 2 meV.", "Each mass is that of one parabolic band with as many electrons and the same conductivity or Seebeck coefficient.", "While one sign of carrier conducts, the coefficient depends on how the relaxation time changes with energy, and not on its length. The second set of values has scattering in proportion to the density of states, which in doped crystals missed measurements by more, nearly always falling short, and sometimes had the wrong sign.", "The highest power factor is sought among the dopings of 10¹⁷ to 10²¹ per cm³ that give the coefficient the carriers' own sign, and leave the Fermi level within 0.5 eV of the gap.", "Doping only moves the Fermi level in the static crystal's bands, which is crude at 10²¹ per cm³. Phonon drag and polarons are left out, and whether the crystal can be so doped or so heated isn't calculated.", "The remaining notes are on the crystal's structure and ground state.", "The gap in r²SCAN+rVV10 is typically 20 to 30% too narrow, by our tests."], "values": {"net_doping_per_cm3": [1e+18, 1e+19, 1e+20, 1e+21], "seebeck_coefficient_microvolt_per_K": {"300 K": [-468, -272, -104, -27], "600 K": [-557, -360, -175, -53], "900 K": [-612, -415, -224, -77]}, "seebeck_coefficient_with_scattering_by_density_of_states_microvolt_per_K": {"300 K": [-420, -228, -72, -15], "600 K": [-509, -312, -132, -30], "900 K": [-562, -364, -177, -45]}, "conductivity_over_relaxation_time_1e18_per_ohm_m_s": {"300 K": [0.068, 0.67, 6.4, 56], "600 K": [0.064, 0.64, 6.2, 55], "900 K": [0.061, 0.61, 6.0, 54]}, "fermi_level_above_the_conduction_band_bottom_eV": {"300 K": [-0.08, -0.01, 0.09, 0.4], "600 K": [-0.21, -0.08, 0.06, 0.4], "900 K": [-0.36, -0.18, 0.02, 0.39]}, "conductivity_mass_in_electron_masses": {"300 K": [0.42, 0.42, 0.44, 0.51], "600 K": [0.44, 0.44, 0.46, 0.51], "900 K": [0.46, 0.46, 0.47, 0.52]}, "seebeck_mass_in_electron_masses": {"300 K": [0.82, 0.82, 0.81, 0.9], "600 K": [0.82, 0.82, 0.83, 0.89], "900 K": [0.84, 0.84, 0.85, 0.9]}, "highest_power_factor_over_relaxation_time_1e10_W_per_m_K2_s": {"300 K": 7.2, "600 K": 20, "900 K": 37}, "doping_at_that_power_factor_per_cm3": {"300 K": 6e+19, "600 K": 2e+20, "900 K": 4e+20}, "seebeck_coefficient_at_that_power_factor_microvolt_per_K": {"300 K": -140, "600 K": -126, "900 K": -129}, "gap_of_these_bands_eV": 2.43}, "structure": {"cell": {"a": 3.811}, "sites": [["Ba", "1a", 0, 0, 0], ["S", "1b", 0.5, 0.5, 0.5]], "relaxed_in": "r²SCAN+rVV10", "starting_structure": "a calculated one from the Materials Cloud three-dimensional crystals database, as copied in the data set Massive Atomic Diversity"}, "ground_state": {"method": "r²SCAN+rVV10", "program": "dft", "energy_above_hull_meV_per_atom": 158, "magnetic_order": "none"}, "notes_on_the_results": {"notes": ["The bands are r²SCAN's, corrected by a fit to HSE06's own levels at 58 k-points. Near the edges the fit misses a point that is left out of it by about 1 meV, on average.", "The bands have a gap of 2.43 eV, against a gap of 1.90 eV in r²SCAN with spin–orbit coupling.", "Within 0.3 eV of their bottom, the conduction bands have minima at Γ (one valley, shared by 2 bands).", "The remaining notes are on the crystal's structure and ground state.", "The crystal lies 158 meV per atom above another structure of this formula, a measured one (COD 9008600) in space group Fm-3m."]}, "run_times": {"this_property": ["r²SCAN single point, 2 runs (2 atoms): 3 s (256 k-points) and 4 s (686 k-points) on 4 vCPUs (Intel Xeon 6975P-C).", "r²SCAN single point with band energies, 2 runs (2 atoms, 256 k-points): 4 s (bands at 20 k-points) and 5 s (bands at 72 k-points) on 4 vCPUs (Intel Xeon).", "r²SCAN+SOC single point with band energies, 6 runs (2 atoms, 256 k-points): from 6 s (bands at 4 k-points) to 15 s (bands at 40 k-points) on 4 vCPUs (Intel Xeon), summing to 57 s.", "Gaussian-process model of a hybrid's correction to the bands, 3 runs: 1 to 2 s each on 4 vCPUs (AMD EPYC), summing to 4 s.", "HSE06+SOC single point with band energies, 2 runs (2 atoms, 5×5×5 k-mesh, light settings): 14 s (bands at 20 k-points) and 17 s (bands at 28 k-points) on 16 vCPUs (Intel Xeon).", "BoltzTraP2, band interpolation and Boltzmann transport (2 atoms, 5 bands, 162 irreducible k-points): 7 s on 4 vCPUs (AMD EPYC).", "BoltzTraP2, band interpolation and search for valleys (2 atoms, 5 bands, 162 irreducible k-points): 5 s on 4 vCPUs (AMD EPYC).", "Together these used 14 vCPU-minutes."]}}